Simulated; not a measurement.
{"series": "AlN with 4 In on cation sites and 4 X on cation sites, in a cell of 48 formula units, stress-free", "what_changes": "the element X", "about": "These values are gathered from the members' own records, and the series may have further members that aren't given here. A pair of members is compared in the methods that have both. The methods disagree on it if two put it in opposite orders, each by more than any stated margin, and it's otherwise too close to tell if one is within that margin. Signs are counted likewise. A percentage is null where the mean size is within the margin. Agreement between methods doesn't show that they're right.", "quantities": [{"quantity": "the rock salt phase's energy over the wurtzite phase's, in meV per formula unit", "methods_and_checks": ["DFT, from structures that the learned potential PET-MAD proposed. Each semilocal functional has its own relaxations, and any other method is a single point on those of r²SCAN+rVV10. Rock salt's cations are always quasi-random. The nearest checks against measurements follow, for r²SCAN+rVV10. The dopant's share past which rock salt is lower than wurtzite, against where it first appears in films: 33% off on 4 values (mark 25%). This missed our marks. It's 49% against 35 to 40% in AlScN, 37% against 58% in ZnMgO, and 19% against 30% in AlCrN."], "members": [{"member": "Y", "r²SCAN+rVV10": 403.3, "r²SCAN": 446.3, "PBEsol": 311.1, "LDA": 305.3, "HSE06": 405.0}, {"member": "La", "r²SCAN+rVV10": 504.5, "r²SCAN": 539.7, "PBEsol": 405.3, "LDA": 405.9, "HSE06": 507.3}, {"member": "Lu", "r²SCAN+rVV10": 382.6, "r²SCAN": 427.0, "PBEsol": 295.8, "LDA": 287.8, "HSE06": 389.1}, {"member": "Gd", "r²SCAN+rVV10": 440.8, "r²SCAN": 483.7, "PBEsol": 344.8, "LDA": 340.5, "HSE06": 444.8}], "agreement": {"margin": 2.0, "all methods": {"on_each_member's_sign": {"agree": 4, "disagree": 0}, "on_each_pair's_order": {"agree": 6, "disagree": 0}}, "r²SCAN against r²SCAN+rVV10": {"on_each_member's_sign": {"agree": 4, "disagree": 0}, "on_each_pair's_order": {"agree": 6, "disagree": 0}, "mean_difference": 41.4, "mean_absolute_difference_as_percent_of_the_mean_size": 9.6, "mean_absolute_difference_in_changes_between_members_as_percent_of_their_mean_size": 6.9}, "PBEsol against r²SCAN+rVV10": {"on_each_member's_sign": {"agree": 4, "disagree": 0}, "on_each_pair's_order": {"agree": 6, "disagree": 0}, "mean_difference": -93.5, "mean_absolute_difference_as_percent_of_the_mean_size": 21.6, "mean_absolute_difference_in_changes_between_members_as_percent_of_their_mean_size": 10.2}, "LDA against r²SCAN+rVV10": {"on_each_member's_sign": {"agree": 4, "disagree": 0}, "on_each_pair's_order": {"agree": 6, "disagree": 0}, "mean_difference": -97.9, "mean_absolute_difference_as_percent_of_the_mean_size": 22.6, "mean_absolute_difference_in_changes_between_members_as_percent_of_their_mean_size": 4.2}, "HSE06 against r²SCAN+rVV10": {"on_each_member's_sign": {"agree": 4, "disagree": 0}, "on_each_pair's_order": {"agree": 6, "disagree": 0}, "mean_difference": 3.75, "mean_absolute_difference_as_percent_of_the_mean_size": 0.9, "mean_absolute_difference_in_changes_between_members_as_percent_of_their_mean_size": 3.9}}}, {"quantity": "the wurtzite phase's gap, in eV", "methods_and_checks": ["DFT, from structures that the learned potential PET-MAD proposed. Each semilocal functional has its own relaxations, and any other method is a single point on those of r²SCAN+rVV10. The gap counts a defect's level. The nearest checks against measurements follow. The HSE06 gap, against AlScN, AlBN, AlYN and ZnMgO films: 12% off on 13 values (mark 10%); the changes are 39% off; 7 of 8 go the right way. This missed our marks."], "members": [{"member": "Y", "r²SCAN+rVV10": 3.5, "r²SCAN": 3.51, "PBEsol": 2.9, "LDA": 3.09, "HSE06": 4.32}, {"member": "La", "r²SCAN+rVV10": 2.71, "r²SCAN": 2.72, "PBEsol": 2.14, "LDA": 2.27, "HSE06": 3.52}, {"member": "Lu", "r²SCAN+rVV10": 3.71, "r²SCAN": 3.72, "PBEsol": 3.1, "LDA": 3.32, "HSE06": 4.5}, {"member": "Gd", "r²SCAN+rVV10": 3.38, "r²SCAN": 3.39, "PBEsol": 2.78, "LDA": 2.97, "HSE06": 4.17}], "agreement": {"margin": 0.03, "all methods": {"on_each_member's_sign": {"agree": 4, "disagree": 0}, "on_each_pair's_order": {"agree": 6, "disagree": 0}}, "r²SCAN against r²SCAN+rVV10": {"on_each_member's_sign": {"agree": 4, "disagree": 0}, "on_each_pair's_order": {"agree": 6, "disagree": 0}, "mean_difference": 0.01, "mean_absolute_difference_as_percent_of_the_mean_size": 0.3, "mean_absolute_difference_in_changes_between_members_as_percent_of_their_mean_size": 0.0}, "PBEsol against r²SCAN+rVV10": {"on_each_member's_sign": {"agree": 4, "disagree": 0}, "on_each_pair's_order": {"agree": 6, "disagree": 0}, "mean_difference": -0.595, "mean_absolute_difference_as_percent_of_the_mean_size": 17.9, "mean_absolute_difference_in_changes_between_members_as_percent_of_their_mean_size": 3.8}, "LDA against r²SCAN+rVV10": {"on_each_member's_sign": {"agree": 4, "disagree": 0}, "on_each_pair's_order": {"agree": 6, "disagree": 0}, "mean_difference": -0.412, "mean_absolute_difference_as_percent_of_the_mean_size": 12.4, "mean_absolute_difference_in_changes_between_members_as_percent_of_their_mean_size": 4.8}, "HSE06 against r²SCAN+rVV10": {"on_each_member's_sign": {"agree": 4, "disagree": 0}, "on_each_pair's_order": {"agree": 6, "disagree": 0}, "mean_difference": 0.803, "mean_absolute_difference_as_percent_of_the_mean_size": 24.1, "mean_absolute_difference_in_changes_between_members_as_percent_of_their_mean_size": 3.5}}}, {"quantity": "the barrier to uniform reversal by the layered hexagonal structure, in meV per formula unit", "methods_and_checks": ["DFT, from structures that the learned potential PET-MAD proposed. Each semilocal functional has its own relaxations, and any other method is a single point on those of r²SCAN+rVV10. A barrier is its top over the starting state, so it leaves out the larger climb from any lower structure on the way. Barriers have no measured values. The nearest checks against measurements follow, for r²SCAN+rVV10. The steepest slope of a uniform reversal's energy against its polarisation, in stress-free cells, against alloy films' coercive fields: 4.0 times as large on 9 values (mark 50%). This missed our marks. In clamped AlScN it's 6 times. Films switch by nuclei and moving walls. That slope's relative changes, against those of coercive fields: the changes are 39% off; 12 of 14 go the right way. This met our marks."], "members": [{"member": "Y", "r²SCAN+rVV10": 263.5, "r²SCAN": 272.8, "PBEsol": 224.2, "LDA": 225.6, "HSE06": 260.5}, {"member": "La", "r²SCAN+rVV10": 310.9, "r²SCAN": 318.4, "PBEsol": 266.5, "LDA": 271.4, "HSE06": 306.6}, {"member": "Lu", "r²SCAN+rVV10": 252.8, "r²SCAN": 262.8, "PBEsol": 216.3, "LDA": 216.2, "HSE06": 253.0}, {"member": "Gd", "r²SCAN+rVV10": 279.0, "r²SCAN": 288.1, "PBEsol": 238.4, "LDA": 240.6, "HSE06": 276.7}], "agreement": {"margin": 2.0, "all methods": {"on_each_member's_sign": {"agree": 4, "disagree": 0}, "on_each_pair's_order": {"agree": 6, "disagree": 0}}, "r²SCAN against r²SCAN+rVV10": {"on_each_member's_sign": {"agree": 4, "disagree": 0}, "on_each_pair's_order": {"agree": 6, "disagree": 0}, "mean_difference": 8.98, "mean_absolute_difference_as_percent_of_the_mean_size": 3.2, "mean_absolute_difference_in_changes_between_members_as_percent_of_their_mean_size": 4.1}, "PBEsol against r²SCAN+rVV10": {"on_each_member's_sign": {"agree": 4, "disagree": 0}, "on_each_pair's_order": {"agree": 6, "disagree": 0}, "mean_difference": -40.2, "mean_absolute_difference_as_percent_of_the_mean_size": 14.5, "mean_absolute_difference_in_changes_between_members_as_percent_of_their_mean_size": 13.2}, "LDA against r²SCAN+rVV10": {"on_each_member's_sign": {"agree": 4, "disagree": 0}, "on_each_pair's_order": {"agree": 6, "disagree": 0}, "mean_difference": -38.1, "mean_absolute_difference_as_percent_of_the_mean_size": 13.8, "mean_absolute_difference_in_changes_between_members_as_percent_of_their_mean_size": 4.8}, "HSE06 against r²SCAN+rVV10": {"on_each_member's_sign": {"agree": 4, "disagree": 0}, "on_each_pair's_order": {"agree": 6, "disagree": 0}, "mean_difference": -2.35, "mean_absolute_difference_as_percent_of_the_mean_size": 0.9, "mean_absolute_difference_in_changes_between_members_as_percent_of_their_mean_size": 7.5}}}, {"quantity": "the barrier on the lowest free path found, in meV per formula unit", "methods_and_checks": ["DFT, from structures that the learned potential PET-MAD proposed. Each semilocal functional has its own relaxations, and any other method is a single point on those of r²SCAN+rVV10. A barrier is its top over the starting state, so it leaves out the larger climb from any lower structure on the way. On a free path the rows of atoms needn't reverse in step, so its barrier depends on the cell's size. The main method is r²SCAN+rVV10. The other methods have only the saddle that is highest in the main one. Barriers have no measured values. The nearest checks against measurements follow, for r²SCAN+rVV10. The steepest slope of a uniform reversal's energy against its polarisation, in stress-free cells, against alloy films' coercive fields: 4.0 times as large on 9 values (mark 50%). This missed our marks. In clamped AlScN it's 6 times. Films switch by nuclei and moving walls. That slope's relative changes, against those of coercive fields: the changes are 39% off; 12 of 14 go the right way. This met our marks."], "members": [{"member": "Y", "r²SCAN+rVV10": 82.9, "r²SCAN": 79.7, "PBEsol": 80.2, "LDA": 83.8, "HSE06": 79.6}, {"member": "La", "r²SCAN+rVV10": 69.6, "r²SCAN": 63.1, "PBEsol": 70.7, "LDA": 75.7, "HSE06": 62.0}, {"member": "Lu", "r²SCAN+rVV10": 86.5, "r²SCAN": 83.3, "PBEsol": 83.4, "LDA": 87.2, "HSE06": 82.5}, {"member": "Gd", "r²SCAN+rVV10": 82.8, "r²SCAN": 78.8, "PBEsol": 81.8, "LDA": 86.0, "HSE06": 79.3}], "agreement": {"margin": 2.0, "all methods": {"on_each_member's_sign": {"agree": 4, "disagree": 0}, "on_each_pair's_order": {"agree": 4, "disagree": 0, "too_close_to_tell": 2}}, "r²SCAN against r²SCAN+rVV10": {"on_each_member's_sign": {"agree": 4, "disagree": 0}, "on_each_pair's_order": {"agree": 5, "disagree": 0, "too_close_to_tell": 1}, "mean_difference": -4.22, "mean_absolute_difference_as_percent_of_the_mean_size": 5.3, "mean_absolute_difference_in_changes_between_members_as_percent_of_their_mean_size": 21.1}, "PBEsol against r²SCAN+rVV10": {"on_each_member's_sign": {"agree": 4, "disagree": 0}, "on_each_pair's_order": {"agree": 4, "disagree": 0, "too_close_to_tell": 2}, "mean_difference": -1.42, "mean_absolute_difference_as_percent_of_the_mean_size": 2.5, "mean_absolute_difference_in_changes_between_members_as_percent_of_their_mean_size": 28.1}, "LDA against r²SCAN+rVV10": {"on_each_member's_sign": {"agree": 4, "disagree": 0}, "on_each_pair's_order": {"agree": 4, "disagree": 0, "too_close_to_tell": 2}, "mean_difference": 2.73, "mean_absolute_difference_as_percent_of_the_mean_size": 3.4, "mean_absolute_difference_in_changes_between_members_as_percent_of_their_mean_size": 36.4}, "HSE06 against r²SCAN+rVV10": {"on_each_member's_sign": {"agree": 4, "disagree": 0}, "on_each_pair's_order": {"agree": 5, "disagree": 0, "too_close_to_tell": 1}, "mean_difference": -4.6, "mean_absolute_difference_as_percent_of_the_mean_size": 5.7, "mean_absolute_difference_in_changes_between_members_as_percent_of_their_mean_size": 26.4}}}, {"quantity": "the polarisation that reverses by the layered hexagonal structure, in μC/cm²", "methods_and_checks": ["DFT, from structures that the learned potential PET-MAD proposed. Each semilocal functional has its own relaxations, and any other method is a single point on those of r²SCAN+rVV10. The nearest checks against measurements follow, for r²SCAN+rVV10. The polarisation, against the remanent one of AlScN, AlBN, AlYN, AlGdN, GaScN and ZnMgO films: 7% off on 15 values (mark 10%); the changes are 37% off; 6 of 6 go the right way. This met our marks."], "members": [{"member": "Y", "r²SCAN+rVV10": 125.4, "r²SCAN": 125.2, "PBEsol": 124.7, "LDA": 126.7}, {"member": "La", "r²SCAN+rVV10": 125.1, "r²SCAN": 124.8, "PBEsol": 124.3, "LDA": 126.3}, {"member": "Lu", "r²SCAN+rVV10": 126.6, "r²SCAN": 126.3, "PBEsol": 125.8, "LDA": 127.9}, {"member": "Gd", "r²SCAN+rVV10": 125.7, "r²SCAN": 125.4, "PBEsol": 124.9, "LDA": 127.0}], "agreement": {"margin": 0.3, "all methods": {"on_each_member's_sign": {"agree": 4, "disagree": 0}, "on_each_pair's_order": {"agree": 4, "disagree": 0, "too_close_to_tell": 2}}, "r²SCAN against r²SCAN+rVV10": {"on_each_member's_sign": {"agree": 4, "disagree": 0}, "on_each_pair's_order": {"agree": 4, "disagree": 0, "too_close_to_tell": 2}, "mean_difference": -0.275, "mean_absolute_difference_as_percent_of_the_mean_size": 0.2, "mean_absolute_difference_in_changes_between_members_as_percent_of_their_mean_size": 6.2}, "PBEsol against r²SCAN+rVV10": {"on_each_member's_sign": {"agree": 4, "disagree": 0}, "on_each_pair's_order": {"agree": 4, "disagree": 0, "too_close_to_tell": 2}, "mean_difference": -0.775, "mean_absolute_difference_as_percent_of_the_mean_size": 0.6, "mean_absolute_difference_in_changes_between_members_as_percent_of_their_mean_size": 6.2}, "LDA against r²SCAN+rVV10": {"on_each_member's_sign": {"agree": 4, "disagree": 0}, "on_each_pair's_order": {"agree": 4, "disagree": 0, "too_close_to_tell": 2}, "mean_difference": 1.28, "mean_absolute_difference_as_percent_of_the_mean_size": 1.0, "mean_absolute_difference_in_changes_between_members_as_percent_of_their_mean_size": 6.3}}}]}